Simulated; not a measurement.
{"formula": "S", "space_group": "P3_221", "property": "dielectric response", "method": {"name": "r²SCAN perturbation theory for the field, and r²SCAN+rVV10 finite displacements for the vibrations, at 0 K", "program": "dft", "known_error": "In our tests against measurements, in r²SCAN, electronic permittivities of main-group and closed-shell compounds were typically 4% too high (65 crystals), and static ones under 20 were 4% off (85, mostly measured at room temperature)."}, "notes": ["The indices and the reflectance, at normal incidence, hold well below the gap and above the vibrations, and the polarisability is by Clausius and Mossotti's relation. A single permittivity is a mean over directions, and the single index and the reflectance follow from the mean electronic permittivity. The principal indices are listed lowest first, and the birefringence is their spread.", "Tensors have x along a and y in the plane of a and b, and a Born tensor is that of the atom at its site's listed position, with a row for each direction of the field. An element's sites are numbered in the structure's order.", "The listed frequencies are harmonic, at Γ and transverse, with each degenerate set given once. Stability away from Γ wasn't calculated.", "The static permittivity is for a cell that keeps its shape, so it leaves out any part from a piezoelectric strain.", "The remaining notes are on the crystal's structure and ground state.", "Another structure of this formula, a measured one (COD 9011362) in space group Fddd, made of separate S₈ molecules, lies 22 meV per atom below the crystal.", "The gap in r²SCAN+rVV10 is typically 20 to 30% too narrow, by our tests."], "structure": {"cell": {"a": 7.526, "c": 4.368}, "sites": [["S", "3a", 0.1132, 0, "2/3"], ["S", "6c", 0.234, 0.6888, 0.0953]], "relaxed_in": "r²SCAN+rVV10", "starting_structure": "a calculated one from the Materials Project"}, "values": {"static_permittivity": 5.54, "electronic_permittivity": 5.49, "ionic_permittivity": 0.06, "refractive_index": 2.34, "principal_refractive_indices": [2.006, 2.006, 2.901], "birefringence": 0.895, "reflectance_below_the_gap": 0.161, "electronic_polarisability_Å3_per_formula_unit": 3.41, "static_permittivity_tensor": [[4.06, 0, 0], [0, 4.06, 0], [0, 0, 8.51]], "electronic_permittivity_tensor": [[4.02, 0, 0], [0, 4.02, 0], [0, 0, 8.41]], "born_charges_e": [{"site": "S1", "mean": 0.0, "tensor": [[0.11, 0, 0], [0, -0.1, -0.33], [0, -0.24, 0]]}, {"site": "S2", "mean": 0.0, "tensor": [[-0.04, -0.04, -0.03], [-0.06, 0.03, 0.33], [-0.11, 0.04, 0]]}], "infrared_active_frequencies_cm-1": [41, 62, 72, 81, 120, 224, 233, 247, 418, 427, 430, 501], "permittivity_that_each_adds": [0.0, 0.0, 0.0, 0.0, 0.03, 0.0, 0.0, 0.01, 0.0, 0.01, 0.0, 0.0], "other_optical_frequencies_cm-1": [23, 72, 482, 505], "highest_polar_longitudinal_frequency_cm-1": 501}, "measured": ["Measured on S (orthorhombic S8, Fddd): highest zone-centre phonon 470 cm⁻¹ (powder, Raman).", "Measured on S (Fddd): highest zone-centre phonon 476.8 cm⁻¹ (vibrational spectroscopy below 20 K).", "Measured on S (orthorhombic, Fddd): refractive index 2.04 (at 589 nm).", "Measured on S (amorphous): refractive index 1.998 (at 589 nm, 298 K).", "Measured on S (α, orthorhombic, Fddd): refractive index 2.0377 (at 589 nm, orthorhombic).", "Measured on S (sulphur, Fddd): size of the birefringence 0.287 (at 589 nm, gamma minus alpha).", "Measured on S (α, orthorhombic, Fddd): size of the birefringence 0.288 (at 589 nm).", "Measured on S (rhombic, Fddd): size of the birefringence 0.29 (at 589 nm).", "Measured on S (phase not stated): static permittivity 3.95 (freshly cast, at 400 MHz).", "Measured on S (phase not stated): static permittivity 3.84 (described as non-crystalline, slowly varying field).", "Measured on S (Fddd): static permittivity 4 (293 K, mean value)."], "ground_state": {"method": "r²SCAN+rVV10", "program": "dft", "energy_above_hull_meV_per_atom": 22, "magnetic_order": "none"}, "notes_on_the_results": {"notes": ["Of the 0.06 that the ions add to the mean permittivity, 0.03 comes from the vibration at 120 cm⁻¹ (kinetic energy 100% S), 0.01 from that at 247 cm⁻¹ (100% S) and 0.01 from that at 427 cm⁻¹ (100% S). The polar vibrations' mean frequency, weighted by what each adds and taken over inverse squares, is 145 cm⁻¹. That leaves out those under 72 cm⁻¹, which together add under 0.01."]}, "run_times": {"this_property": ["r²SCAN+rVV10 finite-difference Γ-point phonons with their ground state (9 atoms, 72 k-points): 2.2 min on 4 vCPUs (Intel Xeon Platinum 8375C).", "r²SCAN DFPT permittivity and Born charges with their ground state (9 atoms, 72 k-points, 243-point k-mesh for the density and further k-points of its own for the field's response): 28 s on 4 vCPUs (AMD EPYC 9R45).", "Together these used 11 vCPU-minutes."]}}